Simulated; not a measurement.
{"material": "amorphous Si₆₇Nb₂₁Zr₁₂ oxide", "family": "optical oxide films and glasses", "design": {"base": "Si", "second": "Nb", "second_percent": 21, "third": "Zr", "third_percent": 12, "fourth": null, "fourth_percent": 0}, "nominal_atomic_percent": {"Nb": 6.76, "O": 67.79, "Si": 21.58, "Zr": 3.86}, "method": "One cell of this glass, which learned potentials quenched from the melt and DFT then relaxed. One cell's values scatter about the glass's. Springs kept the hot anions from pairing. So fast a quench leaves more disorder than a real glass has, and the composition may really crystallise or unmix. VASP then calculated the cells in r²SCAN+rVV10 at one k-point, without spin. A cell counts as relaxed if no force is over 0.15 eV/Å. A learned potential proposes how the ions follow a strain or a field, and directions in which it slides are pinned. That can leave one cell's modulus a fifth too high. The moduli are Voigt's averages, an upper bound. Neighbours are counted within 1.32 times the cation's usual distance to its three nearest anions, and their means are over the cations. The mean bond length averages each kind of bond's median. The formation energy is from the elements' crystals and molecules, whose runs had their own cutoff and k-meshes, with no correction. The electrons' responses are plain r²SCAN's. The spectrum is of independent electrons on a finer mesh, with the empty bands raised by HSE06's shift. Tauc's line is fitted where α is 30,000 to 200,000 per cm, and no gap is given where it ends well below the cells' lowest transitions. The index is at 633 nm, from ε∞ in a finite field, with that spectrum's dispersion.", "check_against_measurements": {"summary": "Against measurements on dense films and bulk glasses of oxides and oxynitrides, this method's mean error, and its root-mean-square error in a change, were: density 1% low and 5% (45 cases); Young's modulus 18% low and 21% (29 cases); index 1% high and 3% (34 cases); dielectric constant κ 3% low and 37% (76 cases); Tauc gap 13% low and 23% (31 cases, and 1 with no value). Over amorphous materials of all sorts, they were 1% high and 2% for 50 bond lengths, and 1% high and 13% for 53 coordination numbers. No formation energy or thermal conductivity was compared.", "properties": {"density": {"bar": "met", "least_change_taken_as_resolved": "12%"}, "Young's modulus": {"bar": "missed, with an error in a change of 21% (23% among films), against a bar of 11% and 64% for predicting no change", "least_change_taken_as_resolved": "26%"}, "refractive index": {"bar": "missed, with an error in a change of 4.1% among films, against a bar of 3.5% and 19% for predicting no change", "least_change_taken_as_resolved": "7%"}, "dielectric constant κ": {"bar": "missed, with an error in a change of 37% (45% among films), against a bar of 15% and 90% for predicting no change", "least_change_taken_as_resolved": "57%"}, "Tauc gap": {"bar": "missed, with an error in a change of 23%, against a bar of 9% and 39% for predicting no change", "least_change_taken_as_resolved": "26%"}, "mean bond length": {"bar": "missed, with an error in a change of 2.7% among films, against a bar of 2% and 22% for predicting no change", "least_change_taken_as_resolved": "4%"}, "mean coordination number": {"bar": "missed, with an error in a change of 13% (15% among films), against a bar of 10% and 69% for predicting no change", "least_change_taken_as_resolved": "17%"}}}, "atoms_in_the_cell": {"Nb": 6, "O": 65, "Si": 21, "Zr": 4}, "density_g_per_cm3": 2.833, "youngs_modulus_gpa": 51.838, "mean_coordination": 4.355, "mean_bond_length_angstrom": 1.753, "formation_energy_ev_per_atom": -3.008, "static_dielectric_constant": 5.968, "refractive_index": 1.628, "tauc_gap_ev": 5.007, "bulk_modulus_gpa": 23.062, "shear_modulus_gpa": 23.031, "electronic_dielectric_constant": 2.588, "hse06_gap_between_levels_at_gamma_ev": 4.92, "failures": [], "structure_from_the_learned_potential": {"cubic_cell_side_angstrom": 11.44, "positions_angstrom": {"Nb": [[8.586, 6.944, 3.372], [1.9, 10.313, 10.547], [2.316, 0.427, 4.944], [0.813, 0.852, 8.359], [4.523, 5.836, 0.133], [6.997, 3.635, 3.423]], "O": [[3.843, 10.273, 10.461], [10.587, 0.554, 9.181], [7.855, 8.11, 4.609], [3.944, 2.356, 7.024], [5.216, 4.687, 5.646], [10.184, 6.384, 4.221], [5.292, 4.422, 3.102], [1.836, 8.615, 0.071], [8.316, 8.614, 9.919], [1.325, 1.966, 4.51], [2.015, 4.602, 6.547], [9.084, 8.329, 2.381], [10.549, 7.059, 6.774], [1.31, 10.177, 8.881], [8.226, 4.356, 4.737], [10.268, 2.722, 4.821], [8.062, 6.269, 11.088], [0.669, 2.711, 7.96], [0.225, 5.292, 8.418], [0.619, 8.873, 2.405], [6.834, 2.033, 4.421], [6.221, 0.948, 6.751], [4.88, 8.907, 8.452], [9.177, 6.304, 8.785], [3.409, 0.649, 3.388], [3.077, 1.549, 0.938], [3.88, 0.032, 5.885], [7.555, 2.97, 1.869], [0.904, 3.096, 11.332], [5.463, 9.16, 2.777], [1.175, 6.75, 5.194], [5.91, 4.68, 11.183], [4.804, 2.495, 10.366], [3.066, 8.048, 2.491], [7.738, 5.492, 2.41], [9.794, 4.534, 6.834], [5.132, 6.886, 1.535], [5.132, 11.405, 1.48], [4.434, 0.101, 8.379], [7.419, 10.847, 2.708], [1.5, 10.337, 4.297], [6.502, 10.578, 9.683], [10.395, 10.771, 3.395], [4.939, 6.912, 4.097], [10.9, 8.794, 4.848], [6.603, 6.933, 8.92], [0.193, 10.905, 11.291], [7.613, 3.11, 10.453], [11.373, 2.625, 2.362], [8.186, 11.319, 5.383], [2.062, 1.014, 9.769], [2.673, 4.076, 8.945], [6.842, 9.539, 0.532], [8.385, 2.335, 6.49], [4.315, 6.363, 7.672], [3.046, 5.166, 4.198], [1.231, 0.319, 6.648], [5.912, 4.008, 8.573], [10.07, 4.176, 0.688], [3.168, 4.682, 0.347], [10.187, 1.616, 0.219], [4.28, 7.008, 10.164], [8.884, 10.93, 10.912], [2.596, 10.499, 1.504], [0.614, 4.428, 4.208]], "Si": [[1.342, 4.19, 8.027], [11.039, 2.887, 0.781], [7.431, 1.243, 5.751], [6.216, 10.266, 1.834], [0.123, 9.734, 3.677], [4.639, 7.797, 2.782], [3.597, 0.343, 1.823], [4.646, 0.921, 7.024], [6.087, 3.389, 10.053], [0.151, 2.911, 3.918], [2.036, 8.959, 1.647], [10.262, 5.791, 7.739], [9.198, 3.513, 5.751], [10.293, 0.263, 10.802], [7.661, 9.919, 10.615], [1.705, 5.231, 5.048], [4.951, 10.318, 9.269], [4.637, 5.321, 4.306], [5.038, 7.32, 8.708], [11.077, 7.239, 5.275], [8.035, 7.033, 9.685]], "Zr": [[8.166, 4.456, 0.455], [8.615, 10.0, 3.968], [4.366, 4.328, 7.433], [2.815, 2.766, 10.85]]}}, "structure_relaxed_by_dft": {"cubic_cell_side_angstrom": 11.437, "positions_angstrom": {"Nb": [[8.567, 6.958, 3.389], [1.883, 10.278, 10.559], [2.355, 0.459, 4.958], [0.821, 0.817, 8.369], [4.494, 5.814, 0.119], [6.983, 3.657, 3.41]], "O": [[3.826, 10.221, 10.451], [10.581, 0.569, 9.197], [7.845, 8.131, 4.626], [3.912, 2.33, 6.983], [5.237, 4.642, 5.597], [10.174, 6.426, 4.245], [5.265, 4.423, 3.045], [1.84, 8.599, 0.12], [8.317, 8.596, 9.902], [1.351, 2.004, 4.548], [2.006, 4.59, 6.537], [9.075, 8.338, 2.396], [10.572, 7.072, 6.799], [1.276, 10.157, 8.894], [8.222, 4.386, 4.723], [10.252, 2.73, 4.772], [8.052, 6.26, 11.08], [0.702, 2.684, 7.975], [0.236, 5.276, 8.432], [0.595, 8.89, 2.441], [6.828, 2.064, 4.428], [6.227, 0.985, 6.775], [4.866, 8.881, 8.433], [9.165, 6.267, 8.769], [3.439, 0.681, 3.392], [3.072, 1.564, 0.938], [3.923, 11.429, 5.873], [7.561, 2.963, 1.871], [0.888, 3.07, 11.288], [5.506, 9.145, 2.793], [1.187, 6.764, 5.199], [5.902, 4.679, 11.179], [4.811, 2.479, 10.371], [3.059, 8.124, 2.58], [7.719, 5.494, 2.409], [9.85, 4.542, 6.791], [5.047, 6.918, 1.505], [5.095, 11.358, 1.451], [4.436, 0.092, 8.382], [7.403, 10.887, 2.695], [1.504, 10.397, 4.284], [6.485, 10.543, 9.688], [10.371, 10.791, 3.427], [4.958, 6.894, 4.083], [10.928, 8.827, 4.898], [6.6, 6.916, 8.904], [0.18, 10.883, 11.3], [7.623, 3.119, 10.452], [11.428, 2.61, 2.354], [8.171, 11.341, 5.387], [2.071, 0.975, 9.777], [2.702, 4.074, 8.923], [6.853, 9.514, 0.538], [8.394, 2.367, 6.486], [4.339, 6.344, 7.592], [3.04, 5.169, 4.196], [1.276, 0.317, 6.655], [5.891, 4.006, 8.572], [10.081, 4.178, 0.724], [3.154, 4.646, 0.331], [10.173, 1.603, 0.246], [4.262, 6.929, 10.101], [8.876, 10.915, 10.906], [2.55, 10.53, 1.506], [0.599, 4.446, 4.203]], "Si": [[1.352, 4.174, 8.025], [11.042, 2.874, 0.786], [7.426, 1.279, 5.757], [6.215, 10.26, 1.824], [0.119, 9.769, 3.71], [4.633, 7.811, 2.794], [3.581, 0.352, 1.826], [4.649, 0.904, 7.021], [6.089, 3.383, 10.055], [0.17, 2.915, 3.913], [2.018, 8.983, 1.692], [10.279, 5.785, 7.739], [9.203, 3.535, 5.72], [10.282, 0.259, 10.809], [7.66, 9.897, 10.609], [1.697, 5.238, 5.045], [4.938, 10.287, 9.261], [4.633, 5.304, 4.276], [5.036, 7.289, 8.667], [11.087, 7.264, 5.294], [8.031, 7.014, 9.669]], "Zr": [[8.175, 4.453, 0.469], [8.58, 10.024, 3.966], [4.369, 4.31, 7.399], [2.807, 2.742, 10.826]]}}, "run_times": ["melt and quench on the learned potential PET-MAD-S 1.6 (with VASP's single points, to correct its pressure), 6 runs (96 to 103 atoms): 3,227 to 9,512 s each on 4 vCPUs (AMD EPYC, Intel Xeon).", "r²SCAN+rVV10 relaxation in VASP, 6 runs (96 to 103 atoms): 293 to 1,537 s each on 16 vCPUs (AMD EPYC, Intel Xeon).", "r²SCAN response to a field in VASP, 4 runs (96 to 103 atoms): 1,282 to 3,443 s each on 16 vCPUs (AMD EPYC, Intel Xeon).", "r²SCAN response to a field in VASP (again, by damped steps, as the Born charges had missed their sum rule), 3 runs (96 atoms): 1,475 to 3,575 s each on 16 vCPUs (AMD EPYC, Intel Xeon).", "r²SCAN+rVV10 force constants in VASP, 4 runs (96 to 103 atoms): 624 to 1,210 s each on 16 vCPUs (AMD EPYC).", "r²SCAN+rVV10 elastic constants in VASP, 6 runs (96 to 103 atoms): 810 to 1,638 s each on 16 vCPUs (AMD EPYC).", "HSE06 levels in VASP, 4 runs (96 to 103 atoms): 163 to 248 s each on 16 vCPUs (AMD EPYC, Intel Xeon).", "r²SCAN optical spectrum in VASP, 4 runs (96 to 103 atoms): 522 to 1,001 s each on 16 vCPUs (AMD EPYC)."]}